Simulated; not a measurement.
{"formula": "BiCrNbO6", "space_group": "Cmm2", "property": "lattice thermal conductivity", "of": {"temperature_K": 300}, "method": {"name": "the phonons' Boltzmann equation with three-phonon, four-phonon and isotope scattering but none by spins, and wave-like tunnelling between branches, on forces from r²SCAN+U", "program": "The DFT code, phono3py 4.13 and FourPhonon 1.3, with our own scripts for the force constants", "known_error": "Our test against measurement left out runs that failed such a check."}, "notes": ["The crystal is taken as perfectly ordered, and any mixing of its elements on one kind of site, as in a solid solution, would usually lower the conductivity, and greatly if their masses differ widely.", "The forces are those of the ferrimagnetic state that was calculated, at 0 K. Heat that the spins carry is left out, and so is their scattering of phonons. That scattering would lower the lattice's part, above all where the spins are disordered. In our test at 300 K, MnF₂, MnO and MnTe, and NiO and Fe₂O₃ with a U, came out at 0.7 to 1.4 times their measured conductivities, but Cr₂O₃ at 3.4 times.", "An element's sites are numbered in the order in which the structure lists them.", "Wavevectors q are in the reciprocal axes of the conventional cell.", "The vibrations are calculated without spin–orbit coupling, which can shift them with such heavy atoms.", "The remaining notes are on the crystal's structure and ground state.", "In our tests on oxides, the gap in r²SCAN with a U missed measured ones by 0.5 eV on average, and was about as often too wide as too narrow.", "r²SCAN+U can choose the wrong magnetic order, or give one to a crystal that really has none."], "caution": "Some of these results are doubtful; see the notes after them.", "values": {"conductivity_W_per_m_K": null}, "structure": {"cell": {"a": 6.701, "b": 6.844, "c": 9.562}, "sites": [["Bi", "2a", 0, 0, 0], ["Bi", "2b", 0, 0.5, 0.4867], ["Cr", "2a", 0, 0, 0.3298], ["Cr", "2b", 0, 0.5, 0.8172], ["Nb", "2a", 0, 0, 0.6621], ["Nb", "2b", 0, 0.5, 0.1525], ["O", "4d", 0.1841, 0, 0.4907], ["O", "4d", 0.2074, 0, 0.7953], ["O", "4d", 0.2098, 0, 0.1827], ["O", "4e", 0, 0.2958, 0.3191], ["O", "4e", 0, 0.3027, 0.6607], ["O", "4e", 0, 0.328, 0.9906]], "relaxed_in": "r²SCAN+U (U = 1 eV on Cr)", "starting_structure": "a calculated one from the Alexandria database"}, "ground_state": {"method": "r²SCAN+U", "program": "dft", "energy_above_hull_meV_per_atom": 120, "magnetic_order": "ferrimagnetic"}, "notes_on_the_results": {"notes": ["The conductivity isn't settled, since the mesh of phonons is too coarse for it.", "The solution itself came to 4.22 W/(m K), as a mean over directions. That and the figures below may be far off, and count as no values. The force constants were fitted to the forces in 40 randomly displaced supercells, without the long-range forces of Born charges, for which the crystal's gap in r²SCAN+U is too narrow.", "By direction, the solution came to 4.29 W/(m K) along a, 3.81 along b and 4.57 along c.", "The heat capacity is 2.64 MJ/(m³ K). In displacements as large as classical thermal motion's, the cubic forces are 14% of the harmonic ones. The strongest bonds set that figure, which says little of a loosely held atom. Over all the modes, most of which carry little heat, the phonons' widths are on average 2.5% of their frequencies. Four-phonon collisions make 10% of the scattering of those that carry the heat.", "Half of the heat is carried by phonons below 68 cm⁻¹, and nine tenths below 254, in a spectrum that reaches 796. Half is carried by free paths of over 14 nm, in modes that hold 1.3% of the heat capacity. Half is carried by phonons that are faster than 2.6 km/s, and half by those that live longer than 4.9 ps. These medians follow whichever modes still carry the heat, so more scattering can raise them.", "By frequency, in steps of 50 cm⁻¹ from zero, the shares of the heat are 31, 40, 11, 4, 3, 3, 2 and 1%, with 4% above 400. By branch, counted from the lowest at each wavevector, the first 6 carry 21, 19, 9, 9, 17 and 3%, and the other 48 together 21%.", "These are the 8 modes with the largest shares of the heat on this mesh of 350 wavevectors, each with its number of equivalent wavevectors, its frequency, speed and lifetime, and their joint share: branch 5 at q = (0, 0, 1/5), ×2, 52 cm⁻¹, 7.2 km/s, 27 ps, 6.3%; branch 1 at q = (0, 0, 1/5), ×2, 21 cm⁻¹, 2.8 km/s, 100 ps, 3.5%; branch 1 at q = (1/7, 0, 0), ×2, 16 cm⁻¹, 2.1 km/s, 150 ps, 3.1%; branch 1 at q = (1/7, 0, 1/5), ×4, 26 cm⁻¹, 2.4 km/s, 58 ps, 2.9%; branch 2 at q = (0, 0, 1/5), ×2, 25 cm⁻¹, 3.1 km/s, 66 ps, 2.8%; branch 2 at q = (0, 1/5, 0), ×2, 23 cm⁻¹, 3.0 km/s, 37 ps, 2.4%; branch 2 at q = (0, 1/5, 1/5), ×4, 46 cm⁻¹, 4.0 km/s, 13 ps, 2.2%; branch 1 at q = (1/7, 1/5, 0), ×4, 32 cm⁻¹, 3.1 km/s, 22 ps, 2.1%. The modes nearest Γ also stand for the longer waves that the mesh misses, so their shares, and those of the lowest frequencies, depend on the mesh.", "It would be 11% higher without four-phonon scattering, the same with one isotope of each element, and 1% lower by relaxation times, which treat every collision as resisting the flow. Tunnelling between modes gives 12% of it, or 0.53 W/(m K), which is left out of the shares of the heat above. Our own correction for the longest sound waves, which phono3py's mesh samples poorly, gives 12% of the conductivity. In grains of 100 nm, whose walls scatter every phonon, it is 3.24 W/(m K), or 77% as much. That includes 0.53 W/(m K) of tunnelling, which was calculated again with the walls' scattering added to the modes' widths. Of the heat in those grains, tunnelling aside, half is carried below 79 cm⁻¹ and nine tenths below 299, and the lowest three branches carry 41%. With tunnelling, the conductivity within such a grain is 3.41 W/(m K) along a, 3.29 along b and 3.03 along c. Tunnelling isn't calculated again for the mean values without four-phonon scattering and with one isotope of each element, but is held at 0.53 W/(m K).", "By the fitted force constants, the lowest optical mode at Γ is 48 cm⁻¹, moving the atoms mostly along b, with 67% of its kinetic energy on Bi (34% on Bi1 and 33% on Bi2) and 31% on Nb (19% on Nb2 and 12% on Nb1); and the lowest mode of the waves that double the cell, at q = (0, 0, 1/2), is 39 cm⁻¹, moving the atoms mostly along a, with 83% of its kinetic energy on Bi (81% on Bi1). Under 40 cm⁻¹ the fit can be off by tens of cm⁻¹, and can hide a weak instability. A mode can be low because its atoms are heavy, so these shares needn't show which atom is held most loosely.", "A separate calculation of its harmonic spectrum, by frozen waves, found no imaginary mode at its own wavevectors.", "The remaining notes are on the crystal's structure and ground state.", "The crystal's relaxation began in space group P4_2nm with 18 atoms in the primitive cell, and didn't keep that symmetry.", "Its opposed Cr moments are equal, as in an antiferromagnet, and it counts as ferrimagnetic only because no symmetry relates their sites.", "Against the structure on which the magnetic orders were first compared, the lowest one's relaxation strains the crystal by up to 1.1% and shifts atoms by up to 0.15 Å."]}, "run_times": {"this_property": ["Drawing of randomly displaced supercells: 2 s on 4 vCPUs (AMD EPYC).", "r²SCAN+U single point, 44 runs (spin-polarised): from 2.4 min (108 atoms, 18 k-points) to 15 min (180 atoms, 20 k-points) on 16 vCPUs, summing to 5.4 h.", "phono3py and FourPhonon, phonon Boltzmann transport with three-phonon scattering and randomly sampled four-phonon processes, after a fit of force constants to given forces (18 atoms, 350 three-phonon q-points): 3.4 min on 16 vCPUs (Intel Xeon).", "Together these used 87 vCPU-hours."]}}